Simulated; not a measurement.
{"formula": "Sc4Ti3O12", "space_group": "P1", "property": "relaxed structure and formation energy", "method": {"name": "r²SCAN", "program": "dft", "known_error": "On oxides and halides in our tests, it missed measured formation enthalpies by 0.07 eV per atom and volumes by 1% on average. Its competing phases and elements may have used any of our builds. Put on one zero, their energies agreed within 0.13 meV per atom in nine of ten, but about one magnetic run in fifty ended in another state."}, "notes": ["A learned potential took the relaxation's first steps, and DFT finished it. No distortion of lower symmetry was looked for, except any that an order of spins or orbitals brings, so the crystal may be unstable against one.", "The hull is built from a list of measured and predicted phases of these elements, in the same method. Most of those were relaxed by a learned potential and then loosely by DFT, which in a few left the potential's cell as it was.", "In our tests the cohesive energies of 22 transition metals missed by 0.4 eV per atom on average, and a compound carries its elements' errors in proportion.", "A label such as Sc1 counts that element's sites, in the structure's order.", "The formation energy is relative to hcp Sc (ferromagnetic in r²SCAN, unlike the real metal; the moments lower that metal by about 40 meV per Sc atom), ω-Ti (lower in r²SCAN than its usual form) and O₂ molecules.", "The relaxed crystal is itself among the listed phases, one from the Materials Project.", "In a wide-gap oxide of Ti, V, Nb, Ta, Mo or W, the gap in r²SCAN is typically 0 to 15% below the measured edge of absorption, by our tests."], "structure": {"cell": {"a": 5.9, "b": 5.964, "c": 6.047, "alpha": 99.46, "beta": 99.46, "gamma": 99.23}, "sites": [["Sc", "1a", 0, 0, 0], ["Sc", "1a", 0.0885, 0.5581, 0.2518], ["Sc", "1a", 0.5379, 0.2988, 0.193], ["Sc", "1a", 0.6964, 0.826, 0.4801], ["Ti", "1a", 0.237, 0.0824, 0.5354], ["Ti", "1a", 0.3799, 0.6953, 0.8724], ["Ti", "1a", 0.7577, 0.3969, 0.7302], ["O", "1a", 0.0671, 0.5955, 0.8984], ["O", "1a", 0.2057, 0.261, 0.2992], ["O", "1a", 0.3012, 0.7737, 0.5581], ["O", "1a", 0.3524, 0.9964, 0.9846], ["O", "1a", 0.4299, 0.3697, 0.7609], ["O", "1a", 0.4641, 0.6295, 0.1807], ["O", "1a", 0.5731, 0.126, 0.4758], ["O", "1a", 0.7016, 0.7491, 0.8108], ["O", "1a", 0.8083, 0.2817, 0.022], ["O", "1a", 0.8169, 0.5037, 0.4577], ["O", "1a", 0.9669, 0.8691, 0.286], ["O", "1a", 0.987, 0.1101, 0.6848]], "relaxed_in": "r²SCAN", "before_relaxation": {"source": "a calculated one from the Alexandria database", "space_group": "P1", "cell": {"a": 5.955, "b": 6.022, "c": 6.105, "alpha": 99.43, "beta": 99.48, "gamma": 99.36}, "sites": [["Sc", "1a", 0, 0, 0], ["Sc", "1a", 0.0875, 0.5577, 0.2524], ["Sc", "1a", 0.538, 0.2985, 0.1955], ["Sc", "1a", 0.6965, 0.8263, 0.4805], ["Ti", "1a", 0.2346, 0.0803, 0.5333], ["Ti", "1a", 0.3767, 0.6953, 0.8743], ["Ti", "1a", 0.7516, 0.401, 0.7318], ["O", "1a", 0.065, 0.5963, 0.8992], ["O", "1a", 0.2035, 0.2597, 0.297], ["O", "1a", 0.2991, 0.7738, 0.5576], ["O", "1a", 0.3534, 0.9957, 0.9883], ["O", "1a", 0.4255, 0.3705, 0.7585], ["O", "1a", 0.4632, 0.6277, 0.1812], ["O", "1a", 0.5733, 0.1267, 0.478], ["O", "1a", 0.6994, 0.7475, 0.8097], ["O", "1a", 0.8058, 0.2817, 0.0201], ["O", "1a", 0.8161, 0.5035, 0.4582], ["O", "1a", 0.9646, 0.8675, 0.2842], ["O", "1a", 0.9885, 0.1031, 0.685]]}}, "values": {"formation_energy_eV_per_atom": -3.594, "energy_above_hull_meV_per_atom": 16, "cohesive_energy_eV_per_atom": 6.98, "band_gap_eV": 3.31, "gap_is_direct": false, "least_direct_gap_eV": 3.43, "density_g_per_cm3": 4.21, "volume_Å3_per_atom": 10.69, "magnetic_order": "none", "dimensions_of_bonding": 3, "is_polar": true, "nearest_neighbours_Å": {"Ti–O": 1.86, "Sc–O": 2.04}, "neighbours": {"Sc1 and Sc3": "7 O (6 at 2.04 to 2.22 and 1 at 2.50 to 2.70 Å)", "Sc2 and Sc4": "7 O at 2.04 to 2.44 Å", "Ti1": "6 O at 1.87 to 2.09 Å", "Ti2": "6 O at 1.86 to 2.03 Å [TiO₆ octahedron, angles 77 to 101°]", "Ti3": "7 O at 1.92 to 2.35 Å", "O1 and O3": "2 Ti at 1.89 to 2.03 Å and 2 Sc (1 at 2.14 to 2.17 and 1 at 2.44 to 2.50 Å)", "O2, O6, O9 and O10": "1 Ti at 1.92 to 1.99 Å and 3 Sc at 2.05 to 2.31 Å", "O4": "1 Ti at 1.86 Å and 2 Sc at 2.05 and 2.10 Å", "O5": "3 Ti (1 at 1.96, 1 at 2.03 and 1 at 2.05 Å) and 1 Sc at 2.70 Å", "O7": "2 Sc at 2.04 and 2.14 Å and 2 Ti at 2.06 Å", "O8": "2 Ti at 1.98 and 2.17 Å and 2 Sc at 2.12 and 2.14 Å", "O11": "3 Sc (1 at 2.04, 1 at 2.08 and 1 at 2.14 Å) and 1 Ti at 2.09 Å", "O12": "2 Ti at 1.87 and 2.35 Å and 2 Sc at 2.11 and 2.24 Å"}, "shortest_distances_of_other_pairs_Å": {"Ti–Ti": 3.21, "Sc–Ti": 3.21, "Sc–Sc": 3.24}, "lowest_mixture_of_other_formulas": [{"formula": "Sc2TiO5", "space_group": "Cmc2_1", "share_of_atoms": 0.842, "formation_energy_eV_per_atom": -3.663, "structure_is_from": "the Materials Project"}, {"formula": "TiO2", "space_group": "I4_1/amd", "share_of_atoms": 0.158, "formation_energy_eV_per_atom": -3.326, "structure_is_from": "the Materials Project"}], "energy_above_that_mixture_meV_per_atom": 16}, "notes_on_the_results": {"notes": ["Through their 7 O, Sc1 and Sc3 each share edges with 4 Sc and 4 Ti, and corners with 2 Sc and 2 Ti. Through its 7 O, Sc2 shares edges with 6 Sc and 3 Ti, and corners with 3 Ti. Through its 7 O, Sc4 shares edges with 4 Sc and 5 Ti, and corners with 2 Sc and 1 Ti. Through its 6 O, Ti1 shares edges with 5 Sc and 1 Ti, and corners with 3 Sc and 3 Ti (Ti–O–Ti 119 to 135°). Through its 6 O, Ti2 shares edges with 4 Sc and 1 Ti, and corners with 4 Sc and 3 Ti (Ti–O–Ti 119 to 144°). Through its 7 O, Ti3 shares edges with 7 Sc and 2 Ti, and corners with 1 Sc and 2 Ti.", "The TiO₂ in the mixture lies 14 meV per atom below its usual form, which is in space group P4_2/mnm (COD 9001681).", "Another structure of this formula, one from the Materials Project in space group P-1, lies 5 meV per atom below the crystal, which counts as a tie, and has nearly the same volume.", "No moments survive from a start with parallel spins.", "The band gap is indirect, from Γ to the zone-boundary point k = (0.5, 0, 0). The least direct gap lies at a point near k = (0.38, −0.28, 0). Here k is in the reciprocal axes of the conventional cell."]}, "run_times": {"relaxation_and_ground_state": ["The learned potential PET-MAD, first guess at the structure, which DFT may not use (19 atoms): 12 s on 4 vCPUs (AMD EPYC).", "r²SCAN single point, 2 runs (19 atoms): 12 s (48 k-points, spin-polarised) and 20 s (210 k-points) on 16 vCPUs (AMD EPYC).", "r²SCAN relaxation (19 atoms, 48 k-points, 6 steps): 11 s on 16 vCPUs (AMD EPYC).", "r²SCAN single point with band energies, 3 runs (19 atoms, 48 k-points): from 9 s (bands at 30 k-points) to 22 s (bands at 190 k-points) on 16 vCPUs (AMD EPYC), summing to 41 s.", "Together these used 23 vCPU-minutes."]}}